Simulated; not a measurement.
{"formula": "C18H36F6N4NiO6S4", "space_group": "P-1", "property": "effective masses", "method": {"name": "r²SCAN+rVV10 without spin–orbit coupling or phonons, as the bare bands' conductivity masses, averaged over each edge's carriers at 300 K", "program": "The DFT code and BoltzTraP2 26.3.1"}, "notes": ["A carrier's mass is the harmonic mean over directions.", "The distance to the next band is the least at one k-point, among the states within 0.1 eV of the edge.", "A density-of-states mass gives the effective density of states at 300 K, and can lie under the conductivity mass where a band isn't parabolic.", "Values are capped at 50 mₑ. A heavier mass is only rough, and the interpolation's noise can make it far too light.", "Coordinates of k are in the reciprocal axes of the conventional cell.", "The remaining notes are on the crystal's structure and ground state.", "In a crystal of molecules, the gap in r²SCAN+rVV10 was typically 35 to 45% narrower than by G₀W₀ in our tests."], "caution": "Some of these results are doubtful; see the notes after them.", "values": {"electron_mass_mₑ": 43, "electron_masses_by_direction_mₑ": {"at 22° from [01−1]": 21, "at 17° from [10−1]": "over 50", "at 7° from [111]": "over 50"}, "electron_density_of_states_mass_mₑ": 13, "effective_density_of_conduction_states_at_300_K_per_cm3": 1.2e+21, "conduction_bottom_at": "zone-boundary point k = (0.5, 0.5, 0.5)", "distance_to_the_next_conduction_band_eV": 2.44, "hole_mass_mₑ": "over 50", "hole_masses_by_direction_mₑ": {"at 7° from [01−1]": "over 50", "at 11° from [1−1−1]": "over 50", "at 8° from a": "over 50"}, "hole_density_of_states_mass_mₑ": 17, "effective_density_of_valence_states_at_300_K_per_cm3": 1.8e+21, "valence_top_at": "zone-boundary point k = (0, 0.5, 0)", "distance_to_the_next_valence_band_eV": 0.23}, "structure": {"cell": {"a": 8.892, "b": 9.138, "c": 9.733, "alpha": 73.21, "beta": 70.3, "gamma": 64.18}, "sites": [["N", "2i", 0.0274, 0.8593, 0.1918], ["N", "2i", 0.2103, 0.8358, 0.9109], ["H", "2i", 0.0108, 0.8482, 0.4154], ["H", "2i", 0.0491, 0.537, 0.3517], ["H", "2i", 0.0528, 0.2897, 0.8737], ["H", "2i", 0.0849, 0.9989, 0.2884], ["H", "2i", 0.118, 0.3173, 0.5387], ["H", "2i", 0.1194, 0.7306, 0.8066], ["H", "2i", 0.201, 0.8791, 0.5536], ["H", "2i", 0.2041, 0.6057, 0.0294], ["H", "2i", 0.2186, 0.1435, 0.7687], ["H", "2i", 0.2348, 0.6459, 0.2603], ["H", "2i", 0.2893, 0.9765, 0.6171], ["H", "2i", 0.2846, 0.8211, 0.1609], ["H", "2i", 0.3023, 0.8869, 0.8788], ["H", "2i", 0.3432, 0.6862, 0.7472], ["H", "2i", 0.4048, 0.6225, 0.9902], ["H", "2i", 0.4494, 0.2083, 0.6626], ["H", "2i", 0.4443, 0.2782, 0.4717], ["H", "2i", 0.4776, 0.6315, 0.4421], ["Ni", "1a", 0, 0, 0], ["C", "2i", 0.0102, 0.0572, 0.6826], ["C", "2i", 0.0799, 0.3673, 0.6398], ["C", "2i", 0.0874, 0.2338, 0.7771], ["C", "2i", 0.1888, 0.926, 0.6498], ["C", "2i", 0.2128, 0.7473, 0.1674], ["C", "2i", 0.217, 0.784, 0.7772], ["C", "2i", 0.2658, 0.6881, 0.0238], ["C", "2i", 0.2785, 0.2418, 0.0584], ["C", "2i", 0.428, 0.3149, 0.5746], ["O", "2i", 0.1923, 0.1701, 0.3439], ["O", "2i", 0.35, 0.3563, 0.2336], ["O", "2i", 0.5014, 0.9369, 0.7831], ["S", "2i", 0.2175, 0.4744, 0.6217], ["S", "2i", 0.3355, 0.204, 0.2341], ["F", "2i", 0.1277, 0.3692, 0.0555], ["F", "2i", 0.2624, 0.1086, 0.0424], ["F", "2i", 0.3983, 0.2761, 0.9419]], "relaxed_in": "r²SCAN+rVV10", "starting_structure": "a measured one from the Crystallography Open Database"}, "ground_state": {"method": "r²SCAN+rVV10", "program": "dft", "energy_above_hull_meV_per_atom": 233, "magnetic_order": "none"}, "notes_on_the_results": {"notes": ["Electrons, whose edge lies at the zone-boundary point k = (0.5, 0.5, 0.5): 21.0 mₑ at 22° from [01−1], 61 at 17° from [10−1] and 180 at 7° from [111], with a harmonic mean of 43.2. Their density-of-states mass, with all bands and valleys, is 13.1 mₑ. At the edge's own wavevector, the next band lies 2.56 eV higher. Among the states within 0.1 eV of the edge, that vertical distance falls to about 2.44 eV.", "Holes, whose edge lies at the zone-boundary point k = (0, 0.5, 0): 71 mₑ at 7° from [01−1], 390 at 11° from [1−1−1] and 680 at 8° from a, with a harmonic mean of 160. Their density-of-states mass, with all bands and valleys, is 17.4 mₑ. At the edge's own wavevector, the next band lies 0.29 eV lower. Among the states within 0.1 eV of the edge, that vertical distance falls to about 0.23 eV.", "HSE06 puts the valence top at zone-boundary point k = (0.5, 0.5, 0.5), so the holes' masses may differ from these.", "The gap of these bands, 2.29 eV, is well under HSE06's with spin–orbit coupling, 4.02, so their edges may be other states than the real ones, or have other shapes.", "The remaining notes are on the crystal's structure and ground state.", "Its volume ends 5% smaller than in the measured structure from which it began. The calculation leaves out thermal and zero-point expansion."], "on_the_method": {"known_error": "We have no test on crystals of molecules or on bands as narrow as its electrons' and holes', whose masses depend strongly on the functional, and whose real carriers often hop as small polarons."}}, "run_times": {"this_property": ["r²SCAN+rVV10 single point with band energies, 4 runs (75 atoms, 18 k-points): from 18 s (bands at 54 k-points) to 69 s (bands at 320 k-points) on 16 vCPUs, summing to 3.0 min.", "BoltzTraP2, band interpolation and Boltzmann transport (75 atoms, 5 bands, 65 irreducible k-points): 4 s on 4 vCPUs (Intel Xeon).", "Together these used 48 vCPU-minutes."]}}